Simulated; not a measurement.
{"formula": "CrMn2C", "space_group": "P2_1/m", "property": "a calculation that gave no result", "of": {"calculation": "magnetocrystalline anisotropy", "settings": {"functional": "r2SCAN", "self-consistent": false}}, "method": {"name": "magnetocrystalline anisotropy, for the crystal as relaxed in r²SCAN", "program": "dft"}, "notes": ["The remaining notes are on the crystal's structure and ground state.", "r²SCAN puts the magnetic metals Cr, Fe and Co too low in energy beside many of their compounds, so one that has been made can seem unstable, most of all where that element is among its competing phases.", "r²SCAN can give a metal moments that are too large, or that the real one lacks, and can choose the wrong order."], "structure": {"cell": {"a": 2.834, "b": 7.016, "c": 4.431, "beta": 107.44}, "sites": [["Cr", "2e", 0.0892, 0.25, 0.158], ["Mn", "4f", 0.3286, 0.065, 0.7218], ["C", "2e", 0.7225, 0.25, 0.5269]], "relaxed_in": "r²SCAN", "starting_structure": "a calculated one from the Alexandria database"}, "ground_state": {"method": "r²SCAN", "program": "dft", "energy_above_hull_meV_per_atom": 144, "magnetic_order": "antiferromagnetic"}, "notes_on_the_results": {"notes": ["The anisotropy is not settled, since the spins' response to spin–orbit coupling comes out unstable. An unstable response may be the method's fault, or the calculated collinear order may be no minimum.", "The remaining notes are on the crystal's structure and ground state.", "The crystal's relaxation began in space group Cmcm with 8 atoms in the primitive cell, and didn't keep that symmetry.", "Another structure of this formula, one from our own calculations in space group Pnma, lies 37 meV per atom below the crystal."]}, "run_times": {"this_calculation": ["r²SCAN single point with force-theorem magnetic anisotropy, stopped by an error, 3 runs (16 atoms, 252 k-points, spin-polarised): 66 s to 3.6 min each on 16 vCPUs (AMD EPYC), summing to 6.0 min."]}}